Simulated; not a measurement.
{"series": "Loss of nPr from Sb(nPr)Z2 as a radical, in the gas", "what_changes": "the ligand Z, which stays", "about": "These values are gathered from the members' own records, and the series may have further members that aren't given here. A pair of members is compared in the methods that have both. The methods disagree on it if two put it in opposite orders, each by more than any stated margin, and it's otherwise too close to tell if one is within that margin. Signs are counted likewise. A percentage is null where the mean size is within the margin. Agreement between methods doesn't show that they're right.", "quantities": [{"quantity": "the reaction's enthalpy at 298 K, in kJ/mol", "methods_and_checks": ["Single points, in Gaussian bases, on PBE0-D3(BJ) structures, with shared vibrational and spin–orbit terms. CCSD(T) is in a triple-zeta basis, with MP2's correction to quadruple zeta. A member may never have been made. The check that follows covers only the members that are marked as within it. On 36 measured main-group bond enthalpies (nearly all to H, halogens or alkyls, and none of them to Ga or In), ωB97M-V is off by a mean of 10 kJ/mol (3.1%), and passes the marks that were set beforehand."], "members": [{"member": "SbH2(nPr) (Z = H)", "note": "It's within the check.", "ωB97M-V": 225.7, "PBE0-D3(BJ)": 222.0, "r²SCAN-D4": 205.0, "ωB97M(2)": 234.9, "CCSD(T)": 230.2}, {"member": "SbMe2(nPr) (Z = Me)", "note": "It's within the check.", "ωB97M-V": 235.1, "PBE0-D3(BJ)": 229.0, "r²SCAN-D4": 212.9, "ωB97M(2)": 244.4, "CCSD(T)": 240.1}, {"member": "Sb(nPr)3 (Z = nPr, propyl)", "note": "It's within the check.", "ωB97M-V": 237.0, "PBE0-D3(BJ)": 229.8, "r²SCAN-D4": 213.3, "ωB97M(2)": 245.3, "CCSD(T)": 240.8}, {"member": "Sb(nPr)Cl2 (Z = Cl)", "note": "It's within the check.", "ωB97M-V": 235.9, "PBE0-D3(BJ)": 230.6, "r²SCAN-D4": 214.1, "ωB97M(2)": 245.3, "CCSD(T)": 241.8}], "agreement": {"margin": 4.0, "all methods": {"on_each_member's_sign": {"agree": 4, "disagree": 0}, "on_each_pair's_order": {"agree": 3, "disagree": 0, "too_close_to_tell": 3}}, "PBE0-D3(BJ) against ωB97M-V": {"on_each_member's_sign": {"agree": 4, "disagree": 0}, "on_each_pair's_order": {"agree": 3, "disagree": 0, "too_close_to_tell": 3}, "mean_difference": -5.57, "mean_absolute_difference_as_percent_of_the_mean_size": 2.4, "mean_absolute_difference_in_changes_between_members_as_percent_of_their_mean_size": 32.6}, "r²SCAN-D4 against ωB97M-V": {"on_each_member's_sign": {"agree": 4, "disagree": 0}, "on_each_pair's_order": {"agree": 3, "disagree": 0, "too_close_to_tell": 3}, "mean_difference": -22.1, "mean_absolute_difference_as_percent_of_the_mean_size": 9.5, "mean_absolute_difference_in_changes_between_members_as_percent_of_their_mean_size": 27.1}, "ωB97M(2) against ωB97M-V": {"on_each_member's_sign": {"agree": 4, "disagree": 0}, "on_each_pair's_order": {"agree": 3, "disagree": 0, "too_close_to_tell": 3}, "mean_difference": 9.05, "mean_absolute_difference_as_percent_of_the_mean_size": 3.9, "mean_absolute_difference_in_changes_between_members_as_percent_of_their_mean_size": 9.8}, "CCSD(T) against ωB97M-V": {"on_each_member's_sign": {"agree": 4, "disagree": 0}, "on_each_pair's_order": {"agree": 3, "disagree": 0, "too_close_to_tell": 3}, "mean_difference": 4.8, "mean_absolute_difference_as_percent_of_the_mean_size": 2.1, "mean_absolute_difference_in_changes_between_members_as_percent_of_their_mean_size": 19.6}}}, {"quantity": "the length of the bond that breaks, in Å", "methods_and_checks": ["Relaxed in PBE0-D3(BJ), in the DFT code. On 33 measured gas-phase bond lengths, PBE0-D3(BJ) is off by a mean of 0.009 Å (0.5%), and passes the marks that were set beforehand."], "members": [{"member": "SbH2(nPr) (Z = H)", "PBE0-D3(BJ)": 2.167}, {"member": "SbMe2(nPr) (Z = Me)", "PBE0-D3(BJ)": 2.166}, {"member": "Sb(nPr)3 (Z = nPr, propyl)", "PBE0-D3(BJ)": 2.172}, {"member": "Sb(nPr)Cl2 (Z = Cl)", "PBE0-D3(BJ)": 2.156}]}]}